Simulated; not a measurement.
{"material": "amorphous Ta₀.₆Pr₀.₄O₂.₁ on 4H-SiC", "family": "amorphous insulators on GaN and silicon carbide", "design": {"channel": "4H-SiC", "host": "Ta", "guest": "Pr", "share": 0.4, "nitrogen": 0}, "what": "one cell of amorphous Ta₀.₆Pr₀.₄O₂.₁", "formula": "Pr12Ta18O63", "method": "Quenched from the melt with the learned potential PET-MAD, which also gave the vibrations, and relaxed with its cell in r²SCAN (our DFT code). The gap with vibrations is from one snapshot, so its difference from the gap at rest is noisy. A gap is at Γ. It passes over one filled level for every 20 anions, and up to as many empty ones that are spread over fewer than ten atoms. The optical permittivity is from r²SCAN in VASP.", "check_against_measurements": {"summary": "Barriers for holes were compared with 18 photoemission values from three groups, mostly of simple oxides on GaN. A change of insulator within one group's values was 0.63 eV off, against 1.03 eV for predicting no change, but among the metal oxides alone it was hardly better than predicting no change. Barriers for electrons failed the same check (1.6 eV off, no better than no change), and oxynitrides, the interface's own dipole and the other properties are unchecked.", "properties": {"barrier for holes": {"bar": "missed, with an error in a change of 0.63 eV, where 0.5 was allowed and predicting no change gives 1.03", "least_change_taken_as_resolved": "0.65 eV"}}, "failed": {"barrier for electrons": "an error in a change of 1.63 eV, against a bar of 0.50 and 1.60 for predicting no change"}}, "caveats": ["The learned potential treated Pr as La. DFT has Pr with its 4f shell in the core, so the edges leave out any 4f levels.", "The hybrid's gaps of these glasses can miss those of real films by about 2 eV either way. Silica's is 9.9 eV against a measured 8.9 (Afanas'ev and Stesmans, 2000), and MgO's barriers on GaN are 2.3 eV for holes and 0.1 for electrons, against a measured 1.2 and 2.8 (Supardan and colleagues, 2019)."], "caution": "Some of these results are doubtful; see the notes after them.", "quench_ps": 13.8, "partly_crystallised": false, "density_g_cm3": 6.879, "optical_permittivity_zz": 3.805, "gap_ev": {"r2scan": 4.163, "hse06": 5.216, "dielectric_dependent_pbe0": 6.102, "dielectric_dependent_pbe0_with_vibrations": 5.986}, "cations": {"Pr": {"anions_around": 7.083, "median_bond_angstrom": 2.452}, "Ta": {"anions_around": 5.5, "median_bond_angstrom": 1.963}}, "largest_force_left_ev_angstrom": 0.04, "structure_from_learned_potential": {"lattice_angstrom": [[11.384, 0.0, 0.0], [0.0, 11.384, 0.0], [0.0, 0.0, 11.384]], "sites_fractional": [["O", 0.8992, 0.8711, 0.9944], ["O", 0.0738, 0.6919, 0.9248], ["O", 0.4124, 0.9394, 0.7022], ["Ta", 0.365, 0.1726, 0.9882], ["O", 0.2789, 0.7873, 0.6088], ["Pr", 0.9285, 0.4391, 0.5854], ["Ta", 0.6845, 0.4496, 0.2437], ["Ta", 0.9315, 0.6295, 0.868], ["O", 0.6356, 0.0529, 0.7022], ["O", 0.2231, 0.7103, 0.0788], ["O", 0.0163, 0.625, 0.5568], ["O", 0.6274, 0.849, 0.8536], ["O", 0.075, 0.826, 0.4609], ["Pr", 0.5947, 0.64, 0.8996], ["Ta", 0.2952, 0.0127, 0.2591], ["O", 0.8218, 0.1932, 0.094], ["O", 0.3393, 0.8896, 0.3566], ["O", 0.9939, 0.7235, 0.1664], ["O", 0.8351, 0.9648, 0.1985], ["Ta", 0.7257, 0.9585, 0.5921], ["Ta", 0.636, 0.0036, 0.8799], ["O", 0.3947, 0.9261, 0.1394], ["O", 0.9006, 0.1631, 0.324], ["O", 0.8633, 0.4138, 0.3497], ["O", 0.9826, 0.5012, 0.0209], ["O", 0.6122, 0.8326, 0.5906], ["O", 0.2366, 0.0716, 0.6414], ["Ta", 0.1539, 0.1863, 0.545], ["O", 0.3152, 0.2651, 0.5465], ["O", 0.4207, 0.2964, 0.0653], ["Pr", 0.4451, 0.1744, 0.6882], ["O", 0.7779, 0.4263, 0.0975], ["O", 0.0802, 0.8745, 0.6932], ["O", 0.6129, 0.4631, 0.4086], ["O", 0.2946, 0.2385, 0.8574], ["Ta", 0.0925, 0.6033, 0.116], ["O", 0.8346, 0.8128, 0.5019], ["O", 0.0804, 0.2647, 0.6746], ["O", 0.8952, 0.7236, 0.7395], ["O", 0.453, 0.6934, 0.4916], ["Ta", 0.9733, 0.3031, 0.3188], ["O", 0.0771, 0.3185, 0.446], ["O", 0.748, 0.6111, 0.2794], ["O", 0.2437, 0.1367, 0.3791], ["Ta", 0.9761, 0.778, 0.5906], ["Pr", 0.9655, 0.9664, 0.3622], ["Ta", 0.9024, 0.3323, 0.0468], ["O", 0.5546, 0.347, 0.6891], ["O", 0.7929, 0.6412, 0.956], ["O", 0.6656, 0.0067, 0.0453], ["Pr", 0.3661, 0.4886, 0.1528], ["Ta", 0.239, 0.9192, 0.7293], ["O", 0.2077, 0.5016, 0.0089], ["Pr", 0.6675, 0.0981, 0.2624], ["Ta", 0.4488, 0.7813, 0.6306], ["Pr", 0.6646, 0.6673, 0.454], ["O", 0.4114, 0.5964, 0.9638], ["O", 0.7298, 0.5164, 0.5973], ["Ta", 0.6463, 0.3731, 0.5557], ["O", 0.0271, 0.3186, 0.1612], ["Pr", 0.7863, 0.756, 0.1426], ["Ta", 0.3956, 0.2389, 0.3957], ["O", 0.7828, 0.2898, 0.5687], ["Ta", 0.8545, 0.025, 0.0379], ["Pr", 0.1242, 0.8962, 0.0244], ["Pr", 0.1359, 0.3843, 0.8513], ["Ta", 0.265, 0.6436, 0.9086], ["O", 0.9608, 0.4944, 0.781], ["O", 0.7347, 0.0311, 0.4509], ["O", 0.566, 0.5043, 0.1526], ["O", 0.3692, 0.3752, 0.3243], ["Pr", 0.9884, 0.0868, 0.7778], ["O", 0.61, 0.8393, 0.2961], ["O", 0.5365, 0.2338, 0.4854], ["Ta", 0.4844, 0.7995, 0.2006], ["O", 0.4892, 0.0945, 0.8991], ["O", 0.2647, 0.0994, 0.0949], ["O", 0.4433, 0.1178, 0.284], ["O", 0.6546, 0.288, 0.2613], ["Pr", 0.2471, 0.7108, 0.4108], ["O", 0.1592, 0.5514, 0.2539], ["O", 0.2262, 0.5519, 0.7816], ["O", 0.14, 0.9581, 0.2326], ["O", 0.2752, 0.8051, 0.8577], ["O", 0.4744, 0.6709, 0.7407], ["O", 0.0359, 0.081, 0.5184], ["O", 0.3985, 0.6734, 0.2575], ["O", 0.1775, 0.01, 0.8551], ["O", 0.7958, 0.062, 0.8739], ["O", 0.8698, 0.9632, 0.6644], ["O", 0.5769, 0.7468, 0.0776], ["O", 0.9482, 0.287, 0.8971], ["O", 0.0055, 0.0734, 0.9984]]}, "structure_after_r2scan": {"lattice_angstrom": [[11.365, 0.165, 0.369], [0.165, 11.157, -0.299], [0.369, -0.299, 11.361]], "sites_fractional": [["O", 0.8654, 0.823, 0.9698], ["O", 0.0587, 0.6669, 0.9393], ["O", 0.4061, 0.9598, 0.6757], ["Ta", 0.3485, 0.1774, 0.9734], ["O", 0.2797, 0.7916, 0.6088], ["Pr", 0.9479, 0.4551, 0.5927], ["Ta", 0.6633, 0.4375, 0.2613], ["Ta", 0.9117, 0.6648, 0.8683], ["O", 0.6427, 0.0567, 0.7005], ["O", 0.2068, 0.7239, 0.0772], ["O", 0.0428, 0.6438, 0.5597], ["O", 0.61, 0.8467, 0.8412], ["O", 0.0831, 0.8507, 0.4649], ["Pr", 0.5896, 0.6365, 0.8759], ["Ta", 0.2941, 0.0285, 0.2579], ["O", 0.8353, 0.1572, 0.0904], ["O", 0.3411, 0.8959, 0.341], ["O", 0.9669, 0.7178, 0.1914], ["O", 0.8392, 0.9385, 0.1791], ["Ta", 0.7337, 0.9577, 0.5798], ["Ta", 0.6327, 0.0024, 0.8728], ["O", 0.3791, 0.9253, 0.1192], ["O", 0.8612, 0.1502, 0.3247], ["O", 0.8727, 0.3959, 0.3913], ["O", 0.9918, 0.4681, 0.0694], ["O", 0.6174, 0.836, 0.5881], ["O", 0.187, 0.0713, 0.6345], ["Ta", 0.1652, 0.2114, 0.5343], ["O", 0.3277, 0.2599, 0.5487], ["O", 0.4105, 0.2955, 0.0594], ["Pr", 0.4545, 0.1898, 0.6913], ["O", 0.7772, 0.3823, 0.1385], ["O", 0.0738, 0.8879, 0.7178], ["O", 0.6208, 0.4562, 0.4372], ["O", 0.2936, 0.2658, 0.8519], ["Ta", 0.0824, 0.6101, 0.1262], ["O", 0.8415, 0.8057, 0.5], ["O", 0.0736, 0.2822, 0.6739], ["O", 0.879, 0.7432, 0.7314], ["O", 0.466, 0.7037, 0.4714], ["Ta", 0.9712, 0.265, 0.3548], ["O", 0.0932, 0.3458, 0.4566], ["O", 0.7352, 0.5958, 0.2866], ["O", 0.2638, 0.1626, 0.3724], ["Ta", 0.9851, 0.7989, 0.5941], ["Pr", 0.9556, 0.957, 0.3506], ["Ta", 0.9201, 0.3083, 0.0782], ["O", 0.5728, 0.3562, 0.7187], ["O", 0.7777, 0.6121, 0.9533], ["O", 0.6637, 0.0012, 0.0368], ["Pr", 0.3572, 0.486, 0.1508], ["Ta", 0.24, 0.9335, 0.7264], ["O", 0.2083, 0.5047, 0.0115], ["Pr", 0.6734, 0.0825, 0.248], ["Ta", 0.4514, 0.7864, 0.616], ["Pr", 0.6827, 0.654, 0.4766], ["O", 0.4086, 0.5953, 0.9526], ["O", 0.739, 0.5219, 0.6184], ["Ta", 0.6667, 0.3681, 0.5806], ["O", 0.0286, 0.2717, 0.1942], ["Pr", 0.7613, 0.7372, 0.1436], ["Ta", 0.4337, 0.25, 0.3859], ["O", 0.8052, 0.2849, 0.5974], ["Ta", 0.8536, 0.9917, 0.0174], ["Pr", 0.1726, 0.9229, 0.0262], ["Pr", 0.1175, 0.4015, 0.8586], ["Ta", 0.2603, 0.6433, 0.9081], ["O", 0.9541, 0.5127, 0.7905], ["O", 0.7183, 0.0159, 0.4388], ["O", 0.5589, 0.4956, 0.1668], ["O", 0.3745, 0.3859, 0.3326], ["Pr", 0.9842, 0.1019, 0.7634], ["O", 0.6045, 0.857, 0.2682], ["O", 0.5526, 0.2414, 0.5084], ["Ta", 0.4707, 0.8071, 0.194], ["O", 0.4885, 0.103, 0.8923], ["O", 0.2569, 0.1128, 0.1004], ["O", 0.4573, 0.1059, 0.2793], ["O", 0.5939, 0.2799, 0.2861], ["Pr", 0.248, 0.7145, 0.4095], ["O", 0.1643, 0.5719, 0.2566], ["O", 0.2292, 0.5515, 0.7775], ["O", 0.1391, 0.9719, 0.2385], ["O", 0.263, 0.8063, 0.8508], ["O", 0.4824, 0.6686, 0.7137], ["O", 0.043, 0.1297, 0.4488], ["O", 0.3903, 0.6758, 0.247], ["O", 0.244, 0.0371, 0.8645], ["O", 0.8003, 0.0369, 0.8581], ["O", 0.8927, 0.9862, 0.6161], ["O", 0.5643, 0.738, 0.0662], ["O", 0.9678, 0.2661, 0.92], ["O", 0.0071, 0.0196, 0.9585]]}, "notes_on_the_results": {"known_limit": "Against 12 measured cases on GaN and SiC, ten of this method's conduction edges were within about 0.8 eV, as often high as low. MgO's was about 3 eV too low, and that of an oxide of Al and Ti 1.5 eV too high. So a change in the barrier for electrons between insulators was no better than predicting none. Where our DFT code holds a lanthanide's 4f shell in the core, it uses pslibrary's PAW files with an added f projector. That projector was set by agreement with VASP, so a repeat in VASP isn't wholly independent. "}, "run_times": ["r²SCAN and HSE06 on the channel's crystal in our DFT code (8 atoms): 8 s on 16 vCPUs (Intel Xeon).", "melt, quench and vibrations of the glass with PET-MAD, 6 runs (93 atoms): 1,239 to 1,942 s each on 4 vCPUs (AMD EPYC).", "r²SCAN relaxation of the glass in our DFT code, 6 runs (93 atoms): 182 to 461 s each on 16 vCPUs (AMD EPYC).", "levels of the glass in our DFT code, once with HSE06 and twice with dielectric-dependent PBE0, 6 runs (93 atoms): 188 to 237 s each on 16 vCPUs (AMD EPYC).", "melt and quench of the insulator on the channel with PET-MAD, 10 runs (273 atoms): 677 to 1,231 s each on 16 vCPUs (AMD EPYC, Intel Xeon).", "r²SCAN relaxation of the stack in our DFT code, 10 runs (369 atoms): 244 to 785 s each on 16 vCPUs (AMD EPYC, Intel Xeon)."]}